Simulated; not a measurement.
{"formula": "Ti2TaNb3", "space_group": "P-1", "property": "orbital make-up of the electronic states", "method": {"name": "r²SCAN, with Löwdin's projections of the states", "program": "our DFT code", "known_error": "In our tests on 61 crystals, our DFT code and VASP agreed within 0.05 eV on a centre and 1 point on a share nine times in ten, but another choice of orbitals often changes a share by 10 to 60% of itself, and typically moves a centre by 0.1 eV, or by 0.3 for an early metal's d and 0.7 for a metal's p."}, "notes": ["Our DFT code projects the states on free atoms' orbitals, made orthogonal by Löwdin's method, and our own script averages over energy, so counts and shares are approximate.", "A shell's centre is the mean energy of the middle 80% of its filled states, over all its element's atoms, and its marks are the means around their 10% and 90% points. Its count includes its share of the bonds, so a formally empty shell has one too.", "Energies are from the Fermi level, and states are counted down to −17 eV. A shell may have gaps between its marks, so its centre is a mean and needn't be a level. Weight in a distant band can pull a mark far out, and the centre too.", "Densities of states are of both spins, and are converged to about 5%, except beside narrow peaks and in dips. Those at the Fermi level are averaged over about 0.1 eV, so beside a steep edge they take in its tail.", "The rest of the states lies in shells that aren't named, such as most elements' outer s, or in no orbital, as between the atoms. Most metals' empty p shells aren't projected on, so their neighbours' counts and shares take in part of that weight.", "These states are calculated without spin–orbit coupling, which would split Ta 5d."], "structure": {"cell": {"a": 5.395, "b": 5.734, "c": 7.321, "alpha": 105, "beta": 96.73, "gamma": 99.98}, "sites": [["Ti", "2i", 0.0696, 0.3735, 0.3212], ["Ti", "2i", 0.2639, 0.6221, 0.011], ["Ta", "2i", 0.4059, 0.3786, 0.6552], ["Nb", "2i", 0.0893, 0.8756, 0.3419], ["Nb", "2i", 0.2401, 0.1214, 0.9896], ["Nb", "2i", 0.4275, 0.8793, 0.6759]], "relaxed_in": "r²SCAN", "starting_structure": "a calculated one from the Alexandria database"}, "values": {"filled_shells": {"Ti 3d": {"electrons_per_atom": 2.8, "centre_eV": -1.22, "lower_mark_eV": -2.9, "upper_mark_eV": -0.2}, "Ta 5d": {"electrons_per_atom": 4.0, "centre_eV": -1.68, "lower_mark_eV": -3.2, "upper_mark_eV": -0.4}, "Nb 4d": {"electrons_per_atom": 4.4, "centre_eV": -1.63, "lower_mark_eV": -3.2, "upper_mark_eV": -0.3}}, "states_at_the_fermi_level_per_eV_per_atom": 1.42, "mean_states_per_eV_per_atom_in_ranges_from_the_fermi_level": {"−1.5 to 0 eV": 1.54, "−0.3 to 0 eV": 1.53, "0 to 0.3 eV": 1.29, "0 to 1.5 eV": 0.84}, "shares_at_the_fermi_level_percent": {"Nb 4d": 37, "Ti 3d": 36, "Ta 5d": 12, "the rest": 16}, "states_at_the_fermi_level_per_eV_per_atom_of_its_element": {"Ti 3d": 1.53, "Ta 5d": 1.03, "Nb 4d": 1.04}}, "ground_state": {"method": "r²SCAN", "program": "our DFT code", "energy_above_hull_meV_per_atom": 39, "magnetic_order": "none"}, "notes_on_the_results": {"notes": ["Within 1.5 eV of the Fermi level the density of states, per eV and atom and averaged over about 0.1 eV, is highest (1.72) at −1.30 eV. It stays above half of that from −1.58 to +0.78 eV, which reaches beyond those 1.5 eV. Within 1.5 eV of the Fermi level it is lowest (0.37) at +1.20 eV."]}, "run_times": {"this_property": ["Our DFT code, r²SCAN single point with density of states (12 atoms, 245 k-points, 1,560-point k-mesh for the density of states): 2.0 min on 16 vCPUs (AMD EPYC)."]}}